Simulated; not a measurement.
{"formula": "CaSi", "space_group": "P2_12_12_1", "property": "refractive index and optical absorption", "method": {"name": "r²SCAN by independent particles, moved to HSE06's gap, without excitons, local fields, phonons or spin–orbit coupling", "program": "dft", "known_error": "In our tests on 54 crystals with direct gaps over 1.2 eV, it missed the refractive index measured below the gap by 3% on average, while Abbe numbers were about a quarter too high, and absorption near the edge was often only half the measured."}, "structure": {"cell": {"a": 5.93, "b": 5.999, "c": 10.626}, "sites": [["Ca", "4a", 0.0994, 0.0969, 0.0681], ["Ca", "4a", 0.1654, 0.3459, 0.7197], ["Si", "4a", 0.0976, 0.5594, 0.969], ["Si", "4a", 0.1691, 0.1607, 0.3636]], "relaxed_in": "r²SCAN", "starting_structure": "a calculated one from the Alexandria database"}, "values": {"refractive_index_at_long_wavelengths": 4.04, "electronic_permittivity": 16.3, "refractive_index_at_589_nm": 4.27, "refractive_index_at_589_nm_by_polarisation": {"along a": 3.92, "along b": 4.32, "along c": 4.58}, "birefringence_at_long_wavelengths": 0.216, "birefringence_at_589_nm": 0.663, "abbe_number": null, "onset_of_direct_absorption_at_1_per_μm_eV": 1.02, "onset_above_band_gap_eV": 0.2, "onset_of_direct_absorption_at_10_per_μm_eV": 1.45, "direct_absorption_at_589_nm_per_μm": 51, "efficiency_of_an_ideal_solar_cell_0.5_μm_thick_by_direct_absorption_percent": 23.0}, "ground_state": {"method": "r²SCAN", "program": "dft", "energy_above_hull_meV_per_atom": 84, "magnetic_order": "none"}, "notes_on_the_results": {"notes": ["Every transition is moved up by 0.26 eV, which makes the least direct gap 1.01 eV, as in HSE06. The band gap in HSE06 is 0.82 eV, and without phonons nothing is absorbed between the two.", "The transition across r²SCAN's least direct gap, at Γ, is weak: its Kane energy 2|p|²/m is 0.64 eV, as a mean over polarisations (1.9 along a, 0.00 along b and 0.00 along c). The first transition at that point whose mean Kane energy is 1 eV or more lies 0.85 eV higher.", "The polarisations' onsets lie close together: their spread, from where one reaches 1 per μm to where all do, is 0.04 eV.", "Up to 8 eV, the mean ε₂, smoothed by 0.1 eV, has a peak of 21 at 2.2 eV.", "Light of 589 nm lies above the direct gap, so the index there is the real part of a complex one, which we haven't tested and which can change fast with the wavelength. The mean index doesn't rise from 656 nm to 486, where it is 4.65 and 3.67, so it has no Abbe number.", "Sunlight (AM1.5G) offers 53.1 mA/cm² above the band gap of 0.82 eV, of which a film 500 nm thick on a mirror, with no reflection at its front, absorbs 46.7 by direct transitions. With only the radiative loss of a perfect absorber with that gap, a film's efficiency would be 23.0%.", "The onsets share the error of HSE06's gap. In our tests on 27 semiconductors to which it gave under 1 eV, HSE06 missed the measured gap by 0.2 eV on average.", "The remaining notes are on the crystal's structure and ground state.", "The crystal lies 84 meV per atom above another structure of this formula, a measured one (COD 1537395) in space group Cmcm.", "At its size, the gap in r²SCAN is typically 20 to 40% too narrow, by our tests, and can be under half the real one."]}, "run_times": {"this_property": ["HSE06 single point with band energies (16 atoms, 75 k-points, bands at 10 k-points): 64 s on 32 vCPUs (Intel Xeon).", "r²SCAN single point with independent-particle optics (16 atoms, 90 k-points, 45-point k-mesh for the optics, 166 bands, k·p interpolation between the k-points): 3.0 min on 4 vCPUs (AMD EPYC).", "r²SCAN single point with independent-particle optics (16 atoms, 90 k-points, 1 k-point for the optics, 64 empty bands): 75 s on 4 vCPUs (AMD EPYC).", "Together these used 51 vCPU-minutes."]}}